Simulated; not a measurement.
{"formula": "Mn7Pd9", "space_group": "I4/mmm", "property": "thermal expansion", "method": {"name": "the quasi-harmonic approximation to first order (Grüneisen's relation), by finite displacements in r²SCAN", "program": "The DFT code for the forces and stresses, with our own scripts for the phonons and their sums", "known_error": "In our test of r²SCAN on 24 metals, mostly elements, the mean coefficient near 300 K was typically 10% from the measured one, and nine in ten were within 27%, while along an axis r²SCAN and PBEsol differed by up to 7 × 10⁻⁶/K in seven metals, and by 17 in a layered one."}, "notes": ["The phonons are frozen waves at 2 special wavevectors, in supercells of up to 32 atoms, with the crystal pulled and pushed by up to 0.8%.", "The modes and the stiffness are kept as at 0 K, so above 300 K a real crystal's coefficient usually rises further than these do.", "The full quasi-harmonic approximation, which lets the crystal soften as it swells, is no surer than the first order. Here the full approximation takes each frequency as a straight line in the strain. In our test on seven cubic crystals, a fifth to a third of its rise over the first-order value came from that simplification.", "In our test, a finer set of wavevectors typically moved the Grüneisen parameter of a group of modes by under 0.1, but by up to 0.4, and its mean frequency by up to 6%.", "The listed modes are at the volume of 0 K, and their Grüneisen parameters are for pressure from all sides. A single mode's is less sure than a group's, above all at a low frequency.", "In a metal the axes are much less sure than their mean.", "Left out are defects, melting and other changes of phase, and any anharmonicity beyond the modes' shift with strain.", "The spins are held in their order of 0 K at every temperature, so the change of volume as that order is lost, as in Invar, is left out too, as is their heat capacity.", "Heat's excitation of an ion's low-lying d or f levels isn't calculated, so where such levels are unequally filled the axes can be far off.", "In our test of r²SCAN on magnetic metals, the mean coefficient was 1% too high for Fe, 18% too high for Co, 19% too low for Ni (against values from memory), and 2.4 times the measured one for Cr, which is near its Néel point.", "A mean coefficient is over the directions, and at one temperature unless a range is named. The bulk moduli are Reuss's bound. Those at 0 and 300 K are the static lattice's at those temperatures' volumes, so they have only the softening that comes from swelling. The modes are grouped by frequency, and their Grüneisen parameters are weighted by heat capacity. Those, the thermal pressures and any compliances are at the volume of 0 K with zero-point motion, and the mean coefficient is the thermal pressure over three times the modulus there.", "Wavevectors q are in the reciprocal axes of the conventional cell.", "The remaining notes are on the crystal's structure and ground state.", "r²SCAN can give a metal moments that are too large, or that the real one lacks, and can choose the wrong order.", "r²SCAN's large moments on Mn made several metals' volumes over 5% too large in our tests."], "caution": "Some of these results are doubtful; see the notes after them.", "structure": {"cell": {"a": 8.037, "c": 7.321}, "sites": [["Mn", "2a", 0, 0, 0], ["Mn", "4c", 0, 0.5, 0], ["Mn", "8h", 0.2589, 0.2589, 0], ["Pd", "2b", 0, 0, 0.5], ["Pd", "16n", 0, 0.2518, 0.2399]], "relaxed_in": "r²SCAN", "starting_structure": "a calculated one from the Materials Cloud three-dimensional crystals database, as copied in the data set Massive Atomic Diversity"}, "values": {"mean_linear_expansion_at_300_K_1e-6_per_K": 12.8, "expansion_by_axis_at_300_K_1e-6_per_K": {"a": 16.7, "b": 16.7, "c": 5.0}, "thermal_pressure_by_axis_at_300_K_MPa_per_K": {"a": 5.5, "b": 5.5, "c": 5.2}, "compliances_at_0_K_per_TPa": {"S11 + S12": 6.79, "S13": -4.06, "S33": 9.69}, "mean_linear_expansion_by_temperature_1e-6_per_K": {"100 K": 8.9, "200 K": 12.0, "300 K": 12.8, "400 K": 13.1, "500 K": 13.2, "700 K": 13.4, "1000 K": 13.4, "1300 K": null}, "mean_linear_expansion_from_300_to_1000_K_1e-6_per_K": 13.3, "fully_quasi_harmonic_expansion_at_300_K_1e-6_per_K": 13.8, "mean_gruneisen_parameter_at_300_K": 2.04, "mean_frequency_by_third_of_the_modes_cm-1": {"lowest": 102, "middle": 154, "highest": 208}, "gruneisen_parameter_by_third_of_the_modes": {"lowest": 1.9, "middle": 2.1, "highest": 2.1}, "part_of_mean_expansion_by_third_of_the_modes_1e-6_per_K": {"lowest": 4.1, "middle": 4.4, "highest": 4.3}, "thermal_pressure_at_300_K_MPa_per_K": 5.5, "zero_point_swelling_percent_of_volume": 0.45, "volume_at_300_K_Å3_per_atom": 14.96, "density_at_300_K_g_per_cm3": 9.31, "static_bulk_modulus_GPa": 145, "bulk_modulus_at_0_K_GPa": 142, "bulk_modulus_at_300_K_GPa": 137, "heat_capacity_at_constant_pressure_at_300_K_J_per_K_mol_atoms": 24.5, "specific_heat_at_300_K_J_per_g_K": 0.292, "electrons_part_of_heat_capacity_J_per_K_mol_atoms": 0.2, "calculated_wavevectors": [{"at": "q = (1/2, 1/2, 0)", "percent_of_zone": 50.0, "modes_as_cm-1_and_gruneisen_parameter": [[64, 1.4], [69, 1.5], [83, 2.1], [91, 2.0], [92, 1.5], [98, 1.8], [102, 1.6], [103, 1.8], [103, 1.8], [109, 2.3], [111, 1.6], [121, 2.1], [123, 2.1], [124, 2.2], [126, 2.5], [131, 2.2], [131, 2.4], [134, 2.1], [136, 2.1], [138, 2.0], [139, 2.3], [140, 2.4], [141, 1.9], [149, 2.0], [149, 2.0], [151, 2.2], [152, 2.0], [166, 1.8], [174, 1.83], [174, 1.87], [178, 2.23], [187, 2.14], [192, 2.24], [194, 2.12], [199, 2.15], [200, 2.13], [201, 2.34], [201, 2.19], [207, 2.28], [209, 2.08], [210, 2.39], [210, 2.41], [211, 2.11], [211, 1.89], [219, 1.87], [220, 2.21], [222, 2.23], [229, 1.78]]}, {"at": "q = (0, 0, 1)", "percent_of_zone": 50.0, "modes_as_cm-1_and_gruneisen_parameter": [[79, 0.9], [79, 0.9], [96, 2.3], [98, 2.1], [98, 2.1], [100, 2.4], [100, 2.0], [100, 2.0], [102, 1.4], [107, 2.5], [108, 2.5], [109, 1.7], [112, 1.9], [113, 1.9], [114, 2.0], [114, 2.0], [128, 2.3], [129, 1.9], [129, 1.9], [138, 2.2], [143, 2.2], [143, 2.2], [148, 2.0], [148, 2.0], [151, 2.3], [157, 2.2], [175, 2.56], [175, 2.56], [175, 2.36], [180, 1.94], [180, 1.94], [190, 1.67], [192, 2.27], [193, 1.91], [194, 1.83], [194, 1.83], [195, 2.25], [195, 2.25], [196, 2.11], [197, 2.15], [202, 2.21], [206, 2.02], [206, 2.02], [220, 2.51], [226, 1.94], [229, 1.98], [229, 1.98], [232, 2.32]]}]}, "ground_state": {"method": "r²SCAN", "program": "dft", "energy_above_hull_meV_per_atom": 0, "magnetic_order": "ferrimagnetic"}, "notes_on_the_results": {"notes": ["The wavevectors were chosen by the learned potential PET-OMat, which gives 14.7 × 10⁻⁶/K for the mean coefficient at 300 K, on a structure that the potential relaxed and DFT didn't. In our tests such a set typically missed a denser one's mean coefficient by 1%, and one time in ten by 4%, and an axis by three times as much.", "By 1300 K its length along an axis has changed by over 1.7%, beyond which this first-order theory isn't trusted. At face value, and if the crystal stays solid, its mean coefficient is 13.5 × 10⁻⁶/K at 1300 K, which isn't counted as a result.", "No mode at these wavevectors has a negative Grüneisen parameter.", "In DFT the crystal has no imaginary mode at the wavevectors that were calculated for these numbers, near the volume that zero-point motion gives it. The electrons are smeared by 0.25 eV, which can hide an instability that comes from states near the Fermi level. The crystal is stable throughout the zone in the learned potential PET-OMat, on a structure that the potential relaxed and DFT didn't.", "A separate calculation of its harmonic spectrum, by frozen waves, found no imaginary mode at its own wavevectors."]}, "run_times": {"this_property": ["The learned potential PET-OMat, relaxation, and quasi-harmonic phonons in supercells (16-atom unit cell): 92 s on 4 vCPUs (AMD EPYC).", "r²SCAN single point, 16 runs (16 atoms, 192 k-points, spin-polarised): 51 s to 2.0 min each on 4 vCPUs (Intel Xeon), summing to 22 min.", "r²SCAN single point, 52 runs (32 atoms, spin-polarised): from 63 s (54 k-points, 532 eV cutoff) to 6.1 min (75 k-points) on 16 vCPUs, summing to 2.8 h.", "Together these used 46 vCPU-hours."]}}